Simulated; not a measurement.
{"formula": "PuAuAs2", "space_group": "P4/nmm", "property": "plasma frequency and Fermi velocity", "method": {"name": "r²SCAN", "program": "The DFT code and BoltzTraP2 26.3.1", "known_error": "In our tests on 28 metals, its plasma frequencies missed the measured ones by 13% in the median and were mostly too high, most of all in the magnets Fe and FeSn, at 1.7 and 2.6 times the measured."}, "notes": ["BoltzTraP2 interpolated the bands from 7392 irreducible k-points. The sums over the Fermi surface are at 300 K, without spin–orbit coupling. The plasma frequency is Drude's, unscreened. All electrons are taken to have one mean free path λ, which isn't calculated. Correlations that make electrons heavier are left out.", "In reality an actinide's 5f bands are much changed by spin–orbit coupling and by correlation, which are left out, so these figures are only a rough guide wherever those bands reach the Fermi level.", "These are the figures of the magnetic order that is given, and can change much with that order.", "The remaining notes are on the crystal's structure and ground state.", "A partly filled 5f shell has several states in r²SCAN, and a calculation can end in one that is up to 0.1 eV per atom above the lowest, with another gap and another ranking of the magnetic orders. In our tests, r²SCAN's volumes for metals with moments on plutonium ran from 6% too small to 10% too large.", "The ground state's moments on plutonium are the spins alone, without the orbital moments that spin–orbit coupling brings. The real moments on plutonium, and their order, may be quite different, and in many such metals they vanish.", "DFT can miss strong correlation in the 5f bands of plutonium, so the real states at the Fermi level may be quite different.", "r²SCAN can give a metal moments that are too large, or that the real one lacks, and can choose the wrong order."], "caution": "The crystal's structure or ground state is in some doubt; see the notes after the results.", "values": {"plasma_frequency_eV": 3.51, "rms_fermi_velocity_1e5_m_per_s": 6.5, "resistivity_times_mean_free_path_1e-16_ohm_m2": 34.9, "lowest_plasma_frequency_eV": 0.25, "highest_plasma_frequency_eV": 4.29, "resistivity_times_mean_free_path_along_best_axis_1e-16_ohm_m2": 23.3, "resistivity_times_mean_free_path_along_worst_axis_1e-16_ohm_m2": null}, "structure": {"origin_choice": 2, "cell": {"a": 4.077, "c": 9.896}, "sites": [["Pu", "2c", 0.25, 0.25, 0.2704], ["Au", "2a", 0.75, 0.25, 0], ["As", "2b", 0.75, 0.25, 0.5], ["As", "2c", 0.25, 0.25, 0.8084]], "relaxed_in": "r²SCAN", "starting_structure": "a guess, made by putting other elements into another crystal's structure, and relaxing or resizing it with learned potentials"}, "ground_state": {"method": "r²SCAN", "program": "dft", "energy_above_hull_meV_per_atom": 0, "magnetic_order": "antiferromagnetic"}, "notes_on_the_results": {"notes": ["The plasma frequency is 4.29 eV in the ab plane and 0.25 along c, with a root mean square of 3.51. On their own k-mesh, these sums have 0.23 states per eV and atom at the Fermi level.", "The resistivity times λ is 23.3 × 10⁻¹⁶ Ω m² in the ab plane and 6200 along c, with a harmonic mean of 34.9. A product of over 999 isn't given as a value, since it is only rough, and the k-mesh's noise can make it far too low.", "The remaining notes are on the crystal's structure and ground state.", "Spin–orbit coupling takes the ground state's density of states at the Fermi level from 0.30 to 0.64 per eV per atom. So large a change may come from a sharp peak, and is then unreliable."]}, "run_times": {"this_property": ["r²SCAN single point with band energies, 35 runs (16 atoms, 288 k-points, spin-polarised): from 31 s (bands at 40 k-points) to 32 min (bands at 462 k-points) on 16 vCPUs, summing to 4.3 h.", "BoltzTraP2, band interpolation and Boltzmann transport, 6 runs (16 atoms, 20 bands): from 5 s (40 irreducible k-points) to 71 s (2,760 irreducible k-points) on 4 vCPUs (AMD EPYC), summing to 1.9 min.", "BoltzTraP2, band interpolation and Boltzmann transport (16 atoms, 20 bands, 7,392 irreducible k-points): 4.7 min on 32 vCPUs (AMD EPYC).", "Together these used 71 vCPU-hours."]}}